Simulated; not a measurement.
{"material": "amorphous SiO₂/largely crystalline HfO₂ with an oxide layer of Mo, at 10.9×10¹⁴ cations/cm²", "family": "thinner and thicker dipole layers between amorphous silica and largely crystalline hafnia", "design": {"dopant": "Mo", "codopant": null, "share": 50, "cations": 12}, "added_cations_1e14_per_cm2": {"Mo": 10.88}, "method": "Learned potentials made this structure. NEP89 quenched the two films, and PET-MAD relaxed them, and then, with every mass set to 25 u, melted the middle of the stack at 5000 K, held it at 3200 K for 4.5 ps, cooled it to 1400 K in 9 ps and then to 100 K, and relaxed it. r²SCAN at 500 eV (PAW, Γ point, dipole correction) then relaxed it for up to 12 steps, towards 0.12 eV/Å. Atoms tagged 0 stayed where the potentials put them, and those tagged 2 moved as one body. The undoped stacks' and crystalline oxides' values were calculated beforehand in the DFT code, with the same PAW files. A threshold shift is the vacuum step of a blank, which is the same stack with a layer of HfO₂, less this stack's. The blank's layer has as many cations as this one. What HSE06 adds to the blank is taken from a blank with eight. No cell was tested for whether bonds still join the silica to the hafnia.", "check_against_measurements": "At this dose the method failed its check. With La, Al and Y, mean shifts from the blank were 0.37 V off, where predicting no shift gives 0.29, though the three came out in the measured order. From the stack with no layer, which wasn't the check's zero, they were 0.20 V off. The measured values were interpolated or scaled from other doses, and the other elements and quantities are unchecked at this one. No measured shift was compared for Mo.", "limits": "There is no silicon channel, gate metal or fixed charge, and the layer was put at the interface by hand. The potentials have no explicit long-range electrostatics. PET-MAD's energies favour large dipoles more than r²SCAN's do, so it probably exaggerates differences between layers. The slab's free faces can set its gap. The melt's height is fixed by an assumed volume for each oxide, which the added thickness mostly repeats.", "note": "This is one small glass. Its step scatters from glass to glass by 0.6 to 1.2 V, depending on the layer, so only the mean of many is a prediction. A state's shares are as the DFT code divides it among the atoms, and another division would give other shares.", "zero_of_the_shifts": "The blank only adds HfO₂ to HfO₂, which should shift nothing, yet its vacuum step lies 0.41 ± 0.05 V from that of the stack with no layer, for an unknown cause. So the zero of these shifts is unsure by about that much, and those from the blank were mostly more negative than the measured ones.", "threshold_shift_of_all_cells_V": {"mean": -0.455, "standard_error": 0.092, "cells": 126, "mean_from_the_stack_with_no_layer": -0.041}, "r2SCAN": {"vacuum_step_hafnia_less_silica_eV": -2.073, "slab_gap_eV": 2.195, "highest_filled_state_shares": {"O": 0.97, "Si": 0.0, "Hf": 0.0, "Mo": 0.02}, "lowest_empty_state_shares": {"O": 0.41, "Si": 0.0, "Hf": 0.01, "Mo": 0.58}, "threshold_shift_V": 0.72, "largest_force_left_eV_per_angstrom": 0.112, "dopants": {"Mo": {"effective_coordination_number": 3.96, "oxygen_bond_angstrom": 1.788, "share_of_its_oxygens_on_Si": 0.15, "share_of_its_oxygens_on_Hf": 0.43}}, "Si_O_Si_bridges": 44, "oxygens_on_one_Si": 8, "O_O_bonds": 0}, "structure_from_the_learned_potentials": {"cell_angstrom": [10.5, 10.5, 33.0], "elements": "O O O O Si Si O Si Si Si Si O O Si O O O O Si O O O Si O O O Si Si O Si Si Si Si O O O O Si O O O Si O Si O O O O Si O O O O O O Si Si O Si O O O O O Si O O O O Si O O Hf O O O O O O O O O O O O O O Hf O Hf O Hf O O Hf O O O O O Hf Hf O Hf O O O O O Hf O Hf Hf Hf O Hf O Hf O Hf O O O O O O Hf Hf Hf O Hf O O O Hf Hf Hf O O O O Hf Hf O O O O Mo O O O Mo Mo O O O O O Mo Mo O O O Mo O O Mo O O O O O O Mo O O O Mo Mo O O O Mo O O Mo O O O O O O", "tags": "111001101011111101001001001001000101011101111011100000110100111010100101112111121122211222112212121121212222222112221212121211122212112121121112111111111111111111111111111111111111111111111111", "positions_angstrom": [[1.627, 4.736, 11.298], [7.95, 9.114, 15.216], [3.399, 5.997, 12.916], [1.158, 9.436, 7.313], [10.282, 9.322, 8.12], [9.71, 6.639, 12.775], [0.514, 0.627, 12.153], [3.871, 9.848, 6.628], [1.908, 5.366, 12.768], [7.702, 5.45, 6.579], [3.746, 0.248, 9.522], [3.689, 7.059, 10.5], [0.753, 6.826, 9.94], [8.81, 10.452, 15.347], [3.055, 0.012, 12.718], [9.632, 2.773, 12.42], [6.388, 6.367, 6.38], [1.568, 8.819, 11.504], [8.786, 3.986, 8.972], [4.925, 8.612, 6.458], [10.302, 4.463, 9.309], [4.45, 1.598, 8.949], [5.206, 7.167, 7.14], [6.58, 6.86, 15.119], [5.641, 7.363, 8.706], [8.546, 9.056, 5.54], [4.331, 6.966, 12.02], [4.771, 2.083, 7.436], [7.656, 3.997, 5.844], [1.109, 5.251, 9.831], [1.164, 9.407, 5.702], [3.706, 4.853, 8.036], [9.131, 0.048, 5.942], [4.837, 4.942, 9.21], [3.899, 6.18, 7.1], [8.12, 3.659, 10.372], [9.299, 10.493, 7.572], [8.506, 3.826, 11.934], [5.346, 1.472, 16.728], [2.029, 7.314, 19.379], [9.624, 7.906, 7.659], [1.848, 10.413, 11.649], [0.802, 6.507, 13.048], [8.074, 7.502, 15.318], [4.639, 10.017, 10.676], [0.422, 7.996, 5.293], [2.316, 0.565, 10.232], [5.751, 6.334, 11.386], [5.081, 6.4, 9.88], [3.931, 3.467, 7.204], [6.352, 2.299, 7.304], [4.395, 0.877, 6.392], [0.125, 0.099, 5.236], [2.744, 9.601, 5.443], [3.63, 9.28, 19.966], [10.206, 1.506, 13.208], [9.46, 7.758, 6.023], [9.575, 7.852, 11.712], [7.792, 2.586, 6.65], [8.871, 6.288, 5.803], [9.11, 5.295, 12.149], [7.152, 3.545, 12.748], [8.998, 6.972, 14.146], [8.246, 1.367, 5.66], [4.52, 9.921, 12.319], [8.867, 2.793, 7.861], [0.681, 1.933, 14.436], [2.251, 5.004, 8.734], [7.91, 5.144, 8.184], [0.319, 8.164, 10.72], [3.472, 9.816, 8.215], [10.362, 9.336, 9.704], [6.772, 6.62, 21.46], [0.017, 5.542, 18.785], [1.447, 9.533, 27.761], [10.256, 1.368, 23.007], [8.677, 7.09, 16.744], [3.5, 6.591, 17.195], [5.461, 2.665, 23.702], [6.69, 6.035, 27.764], [3.165, 5.949, 24.156], [5.685, 2.621, 14.478], [1.762, 7.782, 25.944], [9.505, 9.538, 27.712], [9.501, 6.042, 27.719], [7.938, 1.008, 16.25], [8.189, 2.629, 24.138], [5.542, 0.785, 27.333], [4.292, 4.292, 25.751], [8.134, 6.038, 26.242], [5.647, 6.541, 23.343], [4.377, 8.14, 23.571], [4.292, 0.785, 25.746], [7.017, 4.287, 25.948], [8.602, 6.767, 18.67], [7.016, 0.786, 25.948], [5.201, 3.149, 20.348], [4.248, 6.045, 27.709], [8.468, 5.99, 24.103], [5.838, 10.448, 18.898], [5.546, 4.286, 27.336], [8.422, 0.892, 23.052], [7.016, 7.787, 25.951], [4.542, 0.959, 23.689], [1.765, 0.785, 25.944], [9.544, 0.786, 25.758], [9.504, 2.536, 27.713], [6.691, 9.537, 27.764], [1.762, 4.289, 25.939], [2.88, 9.534, 26.228], [4.249, 9.538, 27.701], [1.433, 0.396, 23.338], [4.99, 4.587, 23.512], [0.299, 0.784, 27.339], [9.543, 4.289, 25.759], [5.541, 7.786, 27.337], [7.8, 2.026, 21.559], [0.3, 4.285, 27.34], [10.043, 10.191, 20.817], [0.297, 7.784, 27.342], [9.441, 4.322, 21.676], [1.446, 6.031, 27.762], [1.259, 5.603, 21.317], [1.446, 2.538, 27.755], [5.511, 9.706, 23.85], [2.939, 9.632, 24.129], [3.332, 6.279, 20.64], [2.882, 6.036, 26.231], [8.132, 9.537, 26.24], [4.249, 2.537, 27.7], [9.246, 4.231, 23.665], [6.69, 2.536, 27.76], [8.437, 9.569, 24.069], [4.701, 5.042, 15.455], [8.134, 2.536, 26.239], [9.493, 7.925, 23.564], [2.881, 2.538, 26.226], [5.188, 6.239, 20.25], [4.916, 3.78, 17.633], [9.544, 7.783, 25.758], [3.519, 4.737, 22.113], [7.26, 3.512, 20.526], [1.386, 9.086, 20.728], [4.291, 7.785, 25.748], [4.812, 0.619, 21.566], [4.506, 2.685, 11.789], [1.158, 3.082, 20.256], [1.721, 5.344, 23.035], [9.856, 8.086, 19.554], [5.318, 8.48, 16.802], [6.978, 2.471, 18.543], [5.355, 6.808, 16.549], [5.188, 9.786, 20.514], [5.625, 0.321, 13.066], [7.424, 10.125, 21.306], [7.845, 5.449, 19.987], [6.784, 1.497, 10.96], [5.523, 8.407, 21.639], [10.374, 4.15, 20.076], [6.745, 1.021, 17.666], [1.687, 4.316, 13.988], [9.139, 3.164, 19.349], [3.083, 2.719, 15.51], [1.117, 0.348, 17.179], [8.474, 7.627, 21.929], [7.317, 8.05, 19.608], [5.989, 2.074, 12.329], [9.872, 4.049, 15.513], [2.526, 10.407, 16.396], [6.411, 6.203, 17.756], [0.86, 2.149, 17.044], [2.13, 0.18, 21.562], [3.203, 1.873, 18.766], [4.687, 3.287, 15.71], [6.641, 4.618, 22.169], [0.53, 8.974, 22.758], [4.614, 8.36, 12.767], [0.946, 3.486, 15.492], [3.967, 3.348, 19.078], [2.764, 1.902, 23.908], [0.562, 6.446, 23.766], [1.634, 4.743, 16.747], [8.585, 9.503, 20.075], [2.918, 7.701, 22.016], [1.183, 10.141, 18.799], [1.785, 6.351, 17.744], [9.033, 0.619, 13.901], [2.849, 4.782, 19.229], [0.859, 3.877, 23.465], [8.355, 10.482, 18.612], [0.94, 7.466, 16.839], [10.199, 10.164, 16.165]]}, "structure_after_r2SCAN": {"cell_angstrom": [10.5, 10.5, 33.0], "elements": "O O O O Si Si O Si Si Si Si O O Si O O O O Si O O O Si O O O Si Si O Si Si Si Si O O O O Si O O O Si O Si O O O O Si O O O O O O Si Si O Si O O O O O Si O O O O Si O O Hf O O O O O O O O O O O O O O Hf O Hf O Hf O O Hf O O O O O Hf Hf O Hf O O O O O Hf O Hf Hf Hf O Hf O Hf O Hf O O O O O O Hf Hf Hf O Hf O O O Hf Hf Hf O O O O Hf Hf O O O O Mo O O O Mo Mo O O O O O Mo Mo O O O Mo O O Mo O O O O O O Mo O O O Mo Mo O O O Mo O O Mo O O O O O O", "tags": "111001101011111101001001001001000101011101111011100000110100111010100101112111121122211222112212121121212222222112221212121211122212112121121112111111111111111111111111111111111111111111111111", "positions_angstrom": [[1.588, 4.742, 11.312], [7.769, 9.207, 15.277], [3.355, 6.022, 12.914], [1.158, 9.436, 7.313], [10.282, 9.322, 8.12], [9.653, 6.682, 12.852], [0.462, 0.604, 12.192], [3.871, 9.848, 6.628], [1.87, 5.384, 12.772], [7.702, 5.45, 6.579], [3.718, 0.258, 9.513], [3.666, 7.071, 10.488], [0.737, 6.819, 9.954], [8.656, 10.537, 15.372], [3.024, 0.018, 12.715], [9.6, 2.791, 12.418], [6.388, 6.367, 6.38], [1.524, 8.814, 11.531], [8.786, 3.986, 8.972], [4.925, 8.612, 6.458], [10.304, 4.451, 9.31], [4.45, 1.598, 8.949], [5.206, 7.167, 7.14], [6.581, 6.852, 15.207], [5.641, 7.363, 8.706], [8.546, 9.056, 5.54], [4.297, 6.977, 12.009], [4.771, 2.083, 7.436], [7.656, 3.997, 5.844], [1.103, 5.249, 9.825], [1.164, 9.407, 5.702], [3.706, 4.853, 8.036], [9.131, 0.048, 5.942], [4.827, 4.948, 9.22], [3.899, 6.18, 7.1], [8.122, 3.725, 10.398], [9.299, 10.493, 7.572], [8.456, 3.851, 11.973], [5.271, 1.472, 16.802], [1.862, 7.333, 19.382], [9.624, 7.906, 7.659], [1.806, 10.41, 11.656], [0.744, 6.49, 13.102], [8.028, 7.606, 15.403], [4.603, 10.019, 10.67], [0.422, 7.996, 5.293], [2.283, 0.557, 10.238], [5.718, 6.342, 11.393], [5.066, 6.412, 9.878], [3.931, 3.467, 7.204], [6.352, 2.299, 7.304], [4.395, 0.877, 6.392], [0.125, 0.099, 5.236], [2.744, 9.601, 5.443], [3.308, 9.395, 19.978], [10.133, 1.51, 13.209], [9.46, 7.758, 6.023], [9.542, 7.834, 11.72], [7.792, 2.586, 6.65], [8.871, 6.288, 5.803], [8.993, 5.323, 12.322], [7.109, 3.509, 12.779], [9.003, 7.151, 14.23], [8.246, 1.367, 5.66], [4.484, 9.924, 12.304], [8.867, 2.793, 7.861], [0.614, 1.926, 14.444], [2.251, 5.004, 8.734], [7.91, 5.144, 8.184], [0.286, 8.153, 10.727], [3.472, 9.816, 8.215], [10.347, 9.326, 9.708], [6.529, 6.765, 21.51], [-0.166, 5.523, 18.887], [1.2, 9.75, 27.909], [9.966, 1.436, 23.07], [8.613, 7.268, 16.861], [3.439, 6.465, 17.25], [5.195, 2.843, 23.87], [6.443, 6.252, 27.912], [2.913, 6.162, 24.289], [5.607, 2.533, 14.502], [1.515, 8.0, 26.092], [9.258, 9.755, 27.859], [9.254, 6.259, 27.867], [7.857, 1.099, 16.337], [8.017, 2.893, 24.288], [5.295, 1.002, 27.48], [4.045, 4.51, 25.899], [7.887, 6.256, 26.39], [5.408, 6.737, 23.419], [4.106, 8.3, 23.68], [4.045, 1.002, 25.894], [6.77, 4.504, 26.096], [8.54, 6.792, 18.774], [6.77, 1.004, 26.096], [5.01, 3.231, 20.411], [4.001, 6.262, 27.857], [8.19, 6.192, 24.237], [5.618, 10.611, 19.047], [5.299, 4.504, 27.484], [8.129, 1.103, 23.276], [6.769, 8.004, 26.098], [4.263, 1.138, 23.808], [1.518, 1.002, 26.092], [9.297, 1.004, 25.906], [9.257, 2.754, 27.861], [6.444, 9.754, 27.912], [1.515, 4.506, 26.086], [2.633, 9.752, 26.376], [4.002, 9.755, 27.849], [1.166, 0.46, 23.295], [4.776, 4.771, 23.625], [0.052, 1.002, 27.487], [9.296, 4.506, 25.907], [5.294, 8.003, 27.484], [7.426, 2.169, 21.777], [0.053, 4.503, 27.488], [9.818, 10.304, 20.781], [0.05, 8.001, 27.49], [9.222, 4.416, 21.846], [1.199, 6.249, 27.91], [1.037, 5.704, 21.41], [1.2, 2.756, 27.903], [5.236, 9.874, 23.924], [2.658, 9.773, 24.247], [3.128, 6.364, 20.722], [2.635, 6.254, 26.379], [7.885, 9.754, 26.388], [4.002, 2.755, 27.848], [9.104, 4.48, 23.832], [6.444, 2.754, 27.908], [8.18, 9.753, 24.23], [4.732, 4.956, 15.513], [7.887, 2.754, 26.386], [9.195, 8.108, 23.682], [2.634, 2.755, 26.374], [4.977, 6.393, 20.292], [4.676, 3.747, 17.703], [9.297, 8.001, 25.906], [3.307, 4.888, 22.247], [7.046, 3.628, 20.656], [1.074, 9.132, 20.662], [4.044, 8.002, 25.896], [4.435, 0.757, 21.684], [4.424, 2.72, 11.847], [0.986, 3.158, 20.461], [1.5, 5.547, 23.142], [9.722, 8.111, 19.768], [5.251, 8.286, 16.998], [6.87, 2.573, 18.617], [5.372, 6.642, 16.624], [4.818, 9.965, 20.576], [5.611, 0.318, 13.025], [7.244, 10.275, 21.431], [7.702, 5.552, 20.142], [6.669, 1.587, 10.882], [5.264, 8.602, 21.659], [10.192, 4.206, 20.259], [6.685, 1.085, 17.798], [1.697, 4.319, 14.003], [8.957, 3.159, 19.615], [3.008, 2.693, 15.5], [0.969, 0.364, 17.139], [8.184, 7.856, 22.031], [7.19, 8.074, 19.66], [5.922, 2.084, 12.306], [9.815, 4.116, 15.363], [2.399, 10.41, 16.401], [6.456, 6.018, 17.804], [0.739, 2.158, 17.021], [1.804, 0.24, 21.528], [2.986, 1.872, 18.914], [4.628, 3.178, 15.754], [6.351, 4.782, 22.241], [0.234, 9.058, 22.798], [4.58, 8.367, 12.764], [0.869, 3.505, 15.454], [3.753, 3.359, 19.158], [2.464, 1.97, 23.911], [0.246, 6.577, 23.853], [1.492, 4.669, 16.828], [8.316, 9.541, 20.231], [2.687, 7.755, 22.113], [0.95, 10.147, 18.757], [1.735, 6.298, 17.773], [8.91, 0.691, 13.92], [2.664, 4.821, 19.339], [0.717, 4.046, 23.601], [8.1, 10.452, 18.661], [0.915, 7.385, 16.808], [10.069, 10.179, 16.118]]}, "run_times": ["melt and quench of 2 cells with the learned potential PET-MAD, 64 runs (192 atoms): 2,609 to 7,186 s each on 4 vCPUs (AMD EPYC, Intel Xeon).", "r²SCAN relaxation, 127 runs (192 atoms): 134 to 1,825 s each on 16 vCPUs (AMD EPYC, Intel Xeon).", "HSE06 single point, 4 runs (192 atoms): 673 to 874 s each on 16 vCPUs (AMD EPYC)."]}